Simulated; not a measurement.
{"formula": "Be2Sn2As3P", "space_group": "C2", "property": "point defect", "of": {"defect": "Al on Be's site"}, "method": {"name": "HSE06 supercell at one k-point, with the atoms held where r²SCAN left them after a search in PBEsol, and corrected for its size", "program": "VASP 6.6.1, with our DFT code for the band gap and the permittivities, and pydefect 0.10.1 for the correction"}, "notes": ["Charges from +1 to −1 were calculated, in a supercell of 48 atoms whose images lie 10.4 Å apart. There, at one mean-value k-point, away from Γ, VASP relaxed ten defect structures with PBEsol, and then, with r²SCAN, the best at each charge that the defect held. A relaxation stops, often at its first step in the second functional, once it is predicted to gain under 4 meV more in the first or 8 meV in the second, and that gain is counted. One that runs out of steps may have up to 50 meV left. The size correction (after Kumagai and Oba) uses a static permittivity of 12.8 to 13.1 by axis.", "Only the nearest neighbours are listed, so longer bonds may be left out.", "A shallow level's depth isn't the hybrid's own, since the model takes its mass and permittivity from the study in r²SCAN."], "caution": "Some of these results are doubtful; see the notes after them.", "values": {"host_band_gap_eV": 1.36, "stable_charges": [1, 0], "transition_levels": [{"charges": "+1/0", "above_valence_band_eV": 1.34, "below_conduction_band_eV": 0.03, "kind": "shallow donor"}]}, "structure": {"cell": {"a": 12.473, "b": 5.562, "c": 5.561, "beta": 116.28}, "sites": [["Be", "4c", 0.1214, 0, 0.3804], ["Sn", "4c", 0.1241, 0.4876, 0.87], ["As", "2a", 0, 0.7955, 0], ["As", "4c", 0.2499, 0.7439, 0.6952], ["P", "2b", 0, 0.1954, 0.5]], "relaxed_in": "r²SCAN", "starting_structure": "a calculated one from the Open Quantum Materials Database"}, "ground_state": {"method": "r²SCAN", "program": "our DFT code", "energy_above_hull_meV_per_atom": 3, "magnetic_order": "none"}, "notes_on_the_results": {"notes": ["VASP then ran HSE06 on two of the defect's structures and on the perfect cell, with the atoms held. Those are the states that were stable in r²SCAN or might become so, and the hybrid hasn't tested any other charge. The valence-band top is the perfect cell's highest level, moved by r²SCAN's step from its k-point to the true top, and the gap of 1.4 eV is HSE06's by our DFT code. These values leave out spin–orbit coupling, which narrows the ground state's gap by 0.09 eV.", "As the Fermi level rises through the gap, the defect's charge goes from +1 to 0. (+1/0) is shallow: no deeper state of its electron was found, and a hydrogen-like model with a calculated band mass of 0.32 free-electron masses binds it by roughly 0.026 eV. No negative state was found to be stable in the gap.", "Counting from the valence-band top, the study from r²SCAN's energies, in the same gap, has (+1/0) shallow, about 0.026 eV from the conduction-band bottom by a hydrogen-like model.", "At a charge of +1, it has 1 P at 2.35 Å and 3 As at 2.42 Å, where Be had 1 P at 2.19 Å and 3 As at 2.28 Å.", "In HSE06 some of the charge is in a band at a charge of 0, so that state is left out.", "At a charge of −1 the extra electrons spread widely from each of the search's usual starting structures that settled in PBEsol, whose conduction band lies too low. So four distorted starting structures were relaxed again at a k-point where that band lies 0.35 eV higher. None gave a settled structure with those electrons localised in the gap. A DX centre isn't ruled out.", "These further numbers aren't settled. A state at a charge of 0 isn't counted, since some of the charge is in a band. If it is counted, then by HSE06's own states, at +1 and 0, (+1/0) lies 0.08 eV inside the conduction band. The energy of so spread an electron depends on the cell. At its one k-point, the perfect crystal's lowest empty level lies 0.40 eV above the conduction-band bottom, and the electron gains up to 0.13 eV by exchange with itself.", "The remaining notes are on the crystal's structure and ground state.", "At its size, the gap in r²SCAN is typically 20 to 40% too narrow, by our tests, and can be under half the real one."], "on_the_method": {"known_error": "Twenty donors' levels were 0.13 eV from measured ones on average, but the eight deeper than 0.1 eV were 0.3 off and the worst 1.2."}}, "run_times": {"this_property": ["Our DFT code, r²SCAN single point (8 atoms, 48 k-points): 5 s on 4 vCPUs (AMD EPYC 9R45).", "Our DFT code, HSE06 single point with band energies (8 atoms, 5×5×5 k-mesh, bands at 3 k-points): 2.9 min on 16 vCPUs (AMD EPYC).", "Our DFT code, r²SCAN single point with band energies (8 atoms, 135 k-points, bands at 4 k-points): 10 s on 4 vCPUs (Intel Xeon 6975P-C).", "Our DFT code, r²SCAN DFPT Γ-point phonons, permittivity and Born charges with their ground state (8 atoms, 128 k-points, 432-point k-mesh for the density and further k-points of its own for the field's response): 55 s on 16 vCPUs (AMD EPYC).", "pydefect, finite-size charge corrections, 10 runs: 2 to 3 s each on 4 vCPUs (AMD EPYC), summing to 23 s.", "Its runs, timed or not, include those on the perfect crystal, and the semilocal search for the defect's structures."]}}